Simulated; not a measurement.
{"formula": "NiS2", "space_group": "Pa-3", "property": "the gap and the moments in a hybrid functional", "method": {"name": "a hybrid functional, starting from the crystal as relaxed in r²SCAN", "program": "dft", "settings": {"hybrid": "r2SCANh"}, "run_in": "r²SCANh", "as_run": ["The DFT code calculated the crystal as relaxed in r²SCAN, with no atom moved and in its magnetic order, in r²SCANh, which has 10% exact exchange at every range, with the rest of exchange and correlation from r²SCAN."], "in_general": "Bands and any moments are made self-consistent in the hybrid from the ground state's magnetic order, with atoms held and without spin–orbit coupling. The less a crystal screens, the more exact exchange it needs. In our tests against 125 nonmagnetic solids' measured gaps, HSE06 was mostly nearer where PBE0 gave under 5 eV, which averaged 0.5 too wide. PBE0 was nearer above. Beyond 6.5 eV both fell short. The DFT code gives the levels and the moments, and our own scripts find the band edges among them."}, "notes": ["The DFT code calculated the crystal as relaxed in r²SCAN, with no atom moved and in its magnetic order, in r²SCANh, which has 10% exact exchange at every range, with the rest of exchange and correlation from r²SCAN."], "structure": {"cell": {"a": 5.695}, "sites": [["Ni", "4a", 0, 0, 0], ["S", "8c", 0.3953, 0.3953, 0.3953]], "relaxed_in": "r²SCAN", "starting_structure": "a measured one from the Crystallography Open Database"}, "values": {"band_gap_by_r²SCANh_in_eV": 1.88}, "notes_on_the_results": {"notes": ["Band gap (r²SCANh): 1.88 eV, indirect. The least direct gap is 2.13 eV. That is in the zone of the magnetic cell, which is twice as large as the crystal's primitive cell and folds its bands. r²SCAN's own gap is 0.55 eV, and its least direct gap is 0.82 eV.", "Moments in r²SCANh: Ni 1.45 (1.30 before) μB, with a net moment of 0.00 μB per formula unit."]}, "run_times": {"this_calculation": ["r²SCANh single point (24 atoms, 3×3×3 k-mesh, spin-polarised): 6.2 min on 16 vCPUs (Intel Xeon).", "r²SCANh single point with band energies (24 atoms, 3×3×3 k-mesh, bands at 5 k-points, spin-polarised): 3.0 min on 16 vCPUs (AMD EPYC).", "Together these used 2.5 vCPU-hours."]}}